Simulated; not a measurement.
{"formula": "TiO2", "space_group": "Pnma", "property": "Seebeck coefficient against doping and temperature", "of": {"carriers": "electrons"}, "method": {"name": "Boltzmann equation at a constant relaxation time, on HSE06's bands with spin–orbit coupling, as our own script fitted them to its levels and r²SCAN's", "program": "The DFT code and BoltzTraP2 26.3.1", "known_error": "In our only tests with gaps over 1 eV in r²SCAN, on three oxides and TiCoSb, whose gaps reach 2.2 eV, it fell short of all 14 measured coefficients, typically by a third. Our checks add no k-points between the lines that a note describes, so a value can occasionally be off by several times what they show, above all where many bands cross near an edge, as in a supercell."}, "notes": ["Each mass is that of one parabolic band with as many electrons and the same conductivity or Seebeck coefficient.", "The values without an axis are for grains of all orientations side by side.", "While one sign of carrier conducts, the coefficient depends on how the relaxation time changes with energy, and not on its length. The second set of values has scattering in proportion to the density of states, which in doped crystals missed measurements by more, nearly always falling short, and sometimes had the wrong sign.", "Doping only moves the Fermi level in the static crystal's bands, which is crude at 10²¹ per cm³. Phonon drag and polarons are left out, and whether the crystal can be so doped or so heated isn't calculated.", "The remaining notes are on the crystal's structure and ground state.", "A crystal with this formula and space group has been made, but this one began from another, predicted structure, and needn't have the same arrangement of atoms.", "In a wide-gap oxide of Ti, V, Nb, Ta, Mo or W, the gap in r²SCAN is typically 0 to 15% below the measured edge of absorption, by our tests."], "caution": "Some of these results are doubtful; see the notes after them.", "structure": {"cell": {"a": 5.843, "b": 3.721, "c": 9.038}, "sites": [["Ti", "4c", -0.0081, 0.25, 0.1356], ["O", "4c", 0.2224, 0.25, 0.2753], ["O", "4c", 0.4646, 0.25, 0.5831]], "relaxed_in": "r²SCAN", "starting_structure": "a calculated one from the Materials Project"}, "values": {"net_doping_per_cm3": [1e+18, 1e+19, 1e+20, 1e+21], "seebeck_coefficient_microvolt_per_K": {"300 K": [-687, -489, -292, -108], "600 K": [-759, -561, -363, -170], "900 K": [-802, -603, -405, -210]}, "seebeck_coefficient_with_scattering_by_density_of_states_microvolt_per_K": {"300 K": [-660, -462, -270, -102], "600 K": [-734, -536, -338, -143], "900 K": [-767, -568, -370, -171]}, "seebeck_coefficient_by_axis_microvolt_per_K": {"a": {"300 K": [-691, -493, -296, -106], "600 K": [-764, -565, -367, -176], "900 K": [-810, -611, -413, -220]}, "b": {"300 K": [-680, -482, -286, -105], "600 K": [-748, -550, -352, -156], "900 K": [-781, -582, -384, -186]}, "c": {"300 K": [-726, -528, -332, -144], "600 K": [-825, -626, -428, -234], "900 K": [-875, -676, -478, -279]}}, "conductivity_over_relaxation_time_1e18_per_ohm_m_s": {"300 K": [0.011, 0.11, 1.1, 11], "600 K": [0.011, 0.11, 1.1, 11], "900 K": [0.011, 0.1, 1.0, 10]}, "conductivity_over_relaxation_time_by_axis_1e18_per_ohm_m_s": {"a": {"300 K": [0.015, 0.15, 1.5, 15], "600 K": [0.015, 0.15, 1.5, 15], "900 K": [0.015, 0.15, 1.5, 15]}, "b": {"300 K": [0.017, 0.17, 1.7, 16], "600 K": [0.016, 0.16, 1.6, 15], "900 K": [0.014, 0.14, 1.4, 13]}, "c": {"300 K": [0.0012, 0.012, 0.12, 1.6], "600 K": [0.0018, 0.018, 0.18, 2.1], "900 K": [0.0023, 0.023, 0.24, 2.6]}}, "fermi_level_above_the_conduction_band_bottom_eV": {"300 K": [-0.14, -0.08, -0.02, 0.07], "600 K": [-0.33, -0.22, -0.09, 0.05], "900 K": [-0.55, -0.37, -0.19, 0.01]}, "conductivity_mass_in_electron_masses": {"300 K": [2.5, 2.5, 2.5, 2.5], "600 K": [2.6, 2.6, 2.6, 2.6], "900 K": [2.7, 2.7, 2.7, 2.7]}, "seebeck_mass_in_electron_masses": {"300 K": [4.5, 4.5, 4.4, 3.9], "600 K": [3.9, 3.9, 3.9, 3.7], "900 K": [3.6, 3.6, 3.6, 3.5]}, "highest_power_factor_over_relaxation_time_1e10_W_per_m_K2_s": {"300 K": 14, "600 K": 32, "900 K": 45}, "doping_at_that_power_factor_per_cm3": {"300 K": 5e+20, "600 K": 1e+21, "900 K": 1e+21}, "seebeck_coefficient_at_that_power_factor_microvolt_per_K": {"300 K": -157, "600 K": -170, "900 K": -210}, "gap_of_these_bands_eV": 4.77}, "ground_state": {"method": "r²SCAN", "program": "dft", "energy_above_hull_meV_per_atom": 67, "magnetic_order": "none"}, "notes_on_the_results": {"notes": ["The bands are r²SCAN's, corrected by a fit to HSE06's own levels at 42 k-points. Near the edges the fit misses a point that is left out of it by about 5 meV, on average.", "The bands have a gap of 4.77 eV, against a gap of 3.56 eV in r²SCAN with spin–orbit coupling.", "Within 0.3 eV of their bottom, the conduction bands have minima at Γ (one valley), at the zone-boundary point k = (0, 0, 0.5) (one valley, 0.02 eV higher) and at the zone-boundary point k = (0, 0.5, 0.5) (one valley, shared by 2 bands, 0.23 eV higher). Here k is in the reciprocal axes of the conventional cell. Valleys with a barrier of under 15 meV between them count as one. Where two bands cross, the interpolation can make the crossing look like a valley.", "The sums count the calculated bands' states within 1.2 eV of the band edges, with BoltzTraP2's limit on the Fermi function's argument (fd._FD_XMAX) set to 60. For the second set, our script finds the mean squared velocity at each energy in bins of 0.005 meV, on up to eight randomly shifted k-meshes.", "BoltzTraP2 interpolated the bands from 504 k-points that symmetry leaves distinct, and misses further points near the edges by about 1 meV. The crystal's lattice planes lie up to 9.0 Å apart, so each k-point near a band edge was put on a line of 12 across the zone, at right angles to those planes. As a check, the sums were repeated with lines of half as many, and with a Fourier series that is smoother from one line to the next, each time with other random shifts. That changes the given tables of Seebeck coefficients and conductivities by 2% or less, with a coefficient's size taken as at least 86 μV/K and at most 500.", "The highest power factor is sought among the dopings of 10¹⁷ to 10²¹ per cm³ that give the coefficient the carriers' own sign, and leave the Fermi level within 0.5 eV of the gap. At 600 and 900 K it is still rising at one of those limits.", "The remaining notes are on the crystal's structure and ground state.", "The crystal lies 67 meV per atom above another structure of this formula, a measured one (COD 7206075) in space group I4_1/amd."]}, "run_times": {"this_property": ["r²SCAN+SOC single point with band energies, 5 runs (12 atoms, 48 k-points): from 10 s (bands at 6 k-points) to 24 s (bands at 97 k-points) on 16 vCPUs (Intel Xeon), summing to 93 s.", "Gaussian-process model of a hybrid's correction to the bands, 3 runs: 2 s each on 4 vCPUs (AMD EPYC), summing to 6 s.", "HSE06+SOC single point with band energies, 2 runs (12 atoms, 30 k-points, light settings): 77 s (bands at 12 k-points) and 2.4 min (bands at 18 k-points) on 16 vCPUs (Intel Xeon).", "r²SCAN+SOC single point with band energies, 3 runs (12 atoms, 48 k-points): from 16 s (bands at 101 k-points) to 74 s (bands at 100 k-points) on 16 vCPUs (Intel Xeon), summing to 2.5 min.", "BoltzTraP2, band interpolation and Boltzmann transport, 3 runs (12 atoms, 15 bands): from 21 s to 35 s (both of those: 504 irreducible k-points) on 4 vCPUs (AMD EPYC), summing to 78 s.", "BoltzTraP2, band interpolation and search for valleys (12 atoms, 15 bands, 208 irreducible k-points): 3 s on 4 vCPUs (AMD EPYC).", "Together these used 2.2 vCPU-hours."]}}